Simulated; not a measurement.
{"formula": "Ca2YMgTe4", "space_group": "P2/m", "property": "optical response and colour of a metal", "method": {"name": "r²SCAN+rVV10", "program": "dft", "known_error": "In our tests on 21 metals, its reflectance near 633 nm missed the measured one by 4 percentage points in the median, but by 19 to 28 in copper, TiN and AuAl₂, and in an earlier test by 38 in VN."}, "notes": ["The spectrum is that of independent particles, without local fields or spin–orbit coupling. The free electrons' damping isn't calculated, but taken as 0.1 eV. The transitions between bands are smeared by 0.1 eV, and their lifetimes, which would smooth peaks and dips, are left out.", "A reflectance is a flat surface's at normal incidence, and the colour is that of its mirror reflection in daylight. They and ε are means over polarisations. The film is free-standing and has that mean ε, and the sunlight is AM1.5G. The sphere is far smaller than the wavelength, and a value for a range is a mean over photon energy.", "The lowest plasmon is taken as the first energy at which ε₁ rises through zero with an ε₂ under 2, or under 5 if that zero is sharp. The strongest peak of energy loss can lie far higher."], "structure": {"cell": {"a": 7.573, "b": 4.341, "c": 7.645, "beta": 109.34}, "sites": [["Ca", "1a", 0, 0, 0], ["Ca", "1f", 0, 0.5, 0.5], ["Y", "1e", 0.5, 0.5, 0], ["Mg", "1g", 0.5, 0, 0.5], ["Te", "2m", 0.2586, 0, 0.7468], ["Te", "2n", 0.2665, 0.5, 0.2619]], "relaxed_in": "r²SCAN+rVV10", "starting_structure": "a calculated one from the Alexandria database"}, "values": {"unscreened_plasma_energy_of_free_electrons_eV": 2.9, "least_unscreened_plasma_energy_over_polarisations_eV": 2.42, "polarisation_of_plasmon_and_onset": "in the direction in which the crystal conducts best", "lowest_plasmon_eV": 1.31, "interband_onset_eV": null, "width_of_clear_window_above_plasmon_eV": 1.6, "reflectance_percent": {"450 nm": 23, "550 nm": 18, "633 nm": 15, "650 nm": 15}, "permittivity_at_633_nm": {"ε1": 5.0, "ε2": 1.0}, "interband_ε2": {"0.5 eV": 6.3, "0.75 eV": 3.6, "1 eV": 2.7, "1.25 eV": 1.5, "1.5 eV": 0.66, "2 eV": 0.89, "3 eV": 1.3, "5 eV": 11}, "colour_CIELAB": {"L*": 49, "a*": 0, "b*": -10, "C*": 10}, "sunlight_absorbed_by_an_opaque_piece_percent": 73, "daylight_through_a_10_nm_film_percent": 85, "width_of_hyperbolic_range_eV": 0.0, "absorption_of_a_small_sphere_in_water_um2_per_um3": {"400 to 700 nm": 2.3, "700 to 1350 nm": 13}, "mean_interband_ε2_from_800_to_2500_nm": 2.8}, "ground_state": {"method": "r²SCAN+rVV10", "program": "dft", "energy_above_hull_meV_per_atom": 63, "magnetic_order": "none"}, "notes_on_the_results": {"notes": ["The free electrons' plasma energy is 2.90 eV (3.2 along b, 3.0 nearly perpendicular to the ab plane and 2.4 at 5° from a). The plasmon is given for light polarised in the direction in which the crystal conducts best. With the transitions between bands, the lowest plasmon lies at 1.31 eV, where that polarisation's ε₁ rises through zero and ε₂, with the free electrons' part, is 0.66.", "Up to 8 eV, the mean ε₂ of the transitions between bands has local peaks of 0.90 at 2.0 eV and 12 at 5.7 eV. For light polarised in the direction in which the crystal conducts best, the ε₂ of the transitions between bands is already over 1 at 0.3 eV, the lowest energy that is looked at, so no onset is given. But it falls under 1 higher up. Counting only energies below 5 eV, it stays there longest from 1.05 eV, and that stretch ends at 2.91 eV. It stays under 1 from the plasmon up to 2.91 eV, which is a clear window of 1.60 eV.", "At 633 nm, depending on the polarisation, the reflectance runs from 13 to 17%, a contrast of 4 points.", "Between 0.5 and 5 eV, a small sphere of it in water absorbs with its most prominent peak at 1.11 eV, where its cross-section for each volume is 39 μm² per μm³ and ε is −3.4 + 1.4i for the polarisation that absorbs most. The sphere's plasmon needs ε₁ near −3.5 and a small ε₂.", "From 0.88 eV to 1.31 eV, ε₁ is negative for one polarisation and positive for another, and that is the widest of several such stretches. But to count as hyperbolic it has to be larger in size than ε₂ in both, and no such range is 0.05 eV wide. Within that stretch it comes nearest at 1.26 eV, where ε is −0.70 + 0.75i along b and 1.4 + 1.7i at 8° from c."]}, "run_times": {"this_property": ["r²SCAN+rVV10 single point with independent-particle optics (8 atoms, 250 k-points, 135 bands, k·p interpolation between the k-points): 35 s on 16 vCPUs (AMD EPYC)."]}}